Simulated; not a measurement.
{"formula": "Cu2MnSiTe4", "space_group": "I-42m", "property": "relaxed structure and formation energy", "method": {"name": "r²SCAN+rVV10", "program": "dft", "known_error": "On compounds with a large volume per atom in our tests, it missed measured formation enthalpies by 0.06 eV per atom and volumes by 1.7% on average. Its competing phases and elements may have used one too. Put on one zero, their energies agreed within 0.13 meV per atom in nine of ten, but about one magnetic run in fifty ended in another state."}, "notes": ["A learned potential took the relaxation's first steps, and DFT finished it. No distortion of lower symmetry was looked for, except any that an order of spins or orbitals brings, so the crystal may be unstable against one.", "The values with spin–orbit coupling rest on a further run, with no atom moved and the spins started along c. All the others leave it out.", "The hull is built from a list of measured and predicted phases of these elements, in the same method. Most of those were relaxed by a learned potential and then loosely by DFT, which in a few left the potential's cell as it was.", "In our tests the cohesive energies of 22 transition metals missed by 0.4 eV per atom on average, and a compound carries its elements' errors in proportion.", "Our list of phases has no other structure of this formula, so none was compared.", "The relaxed crystal is itself among the listed phases, one from the Materials Project.", "Its gap is called direct or indirect in the zone of the magnetic cell, which is twice as large as the crystal's primitive cell and folds its bands.", "Without a U, the gap in r²SCAN+rVV10 of a compound with moments on an open d shell can be several times too narrow.", "With spin–orbit coupling a gap in r²SCAN+rVV10 is usually too narrow, so it needn't be nearer the real one than the gap without.", "r²SCAN+rVV10 can choose the wrong magnetic order, or give one to a crystal that really has none."], "values": {"formation_energy_eV_per_atom": -0.204, "energy_above_hull_meV_per_atom": 23, "cohesive_energy_eV_per_atom": 3.52, "band_gap_eV": 0.8, "gap_is_direct": false, "least_direct_gap_eV": 0.87, "density_g_per_cm3": 5.57, "volume_Å3_per_atom": 26.83, "magnetic_order": "antiferromagnetic", "kind_of_order_is_decided_in_this_method": true, "net_moment_μB_per_formula_unit": 0.0, "formation_energy_with_spin_orbit_eV_per_atom": -0.195, "band_gap_with_spin_orbit_eV": 0.67, "dimensions_of_bonding": 3, "is_polar": false, "nearest_neighbours_Å": {"Cu–Te": 2.55, "Si–Te": 2.55, "Mn–Te": 2.73}, "neighbours": {"Cu": "4 Te at 2.55 Å [CuTe₄ tetrahedron, angles 107 to 114°]", "Mn": "4 Te at 2.73 Å [MnTe₄ tetrahedron]", "Si": "4 Te at 2.55 Å [SiTe₄ tetrahedron, angles 105 to 112°]", "Te": "1 Si at 2.55 Å, 2 Cu at 2.55 Å and 1 Mn at 2.73 Å"}, "lowest_mixture_of_other_formulas": [{"formula": "Cu3SiTe4", "space_group": "I-42m", "share_of_atoms": 0.571, "formation_energy_eV_per_atom": -0.115, "structure_is_from": "Alexandria"}, {"formula": "MnSiTe3", "space_group": "R-3", "share_of_atoms": 0.223, "formation_energy_eV_per_atom": -0.293, "structure_is_by_analogy": true}, {"formula": "MnTe", "space_group": "P4/nmm", "share_of_atoms": 0.161, "formation_energy_eV_per_atom": -0.568, "structure_is_from": "our own calculations"}, {"formula": "Cu4Si", "space_group": "P2_13", "share_of_atoms": 0.045, "formation_energy_eV_per_atom": -0.088, "structure_is_from": "our own calculations"}], "energy_above_that_mixture_meV_per_atom": 23}, "structure": {"cell": {"a": 6.048, "c": 11.737}, "sites": [["Cu", "4d", 0, 0.5, 0.25], ["Mn", "2a", 0, 0, 0], ["Si", "2b", 0, 0, 0.5], ["Te", "8i", 0.2368, 0.2368, 0.3687]], "relaxed_in": "r²SCAN+rVV10", "before_relaxation": {"source": "a calculated one from the Materials Project", "space_group": "I-42m", "cell": {"a": 6.078, "c": 11.93}, "sites": [["Cu", "4d", 0, 0.5, 0.25], ["Mn", "2a", 0, 0, 0], ["Si", "2b", 0, 0, 0.5], ["Te", "8i", 0.2388, 0.2388, 0.3698]]}}, "notes_on_the_results": {"notes": ["Through its 4 Te, Cu shares corners with 4 Cu (Cu–Te–Cu 114°), 4 Mn and 4 Si. Through its 4 Te, Mn shares corners with 8 Cu and 4 Si. Through its 4 Te, Si shares corners with 8 Cu and 4 Mn.", "The formation energy is relative to fcc Cu, antiferromagnetic δ-Mn (lower in r²SCAN+rVV10 than its usual form), diamond Si and trigonal Te.", "The MnTe in the mixture lies 12 meV per atom below its usual form, which is in space group P6_3/mmc (COD 1537607)."]}, "run_times": {"relaxation_and_ground_state": ["The learned potential PET-OMat, first guess at the structure, which DFT may not use (8 atoms): 8 s on 4 vCPUs (AMD EPYC).", "r²SCAN+rVV10 single point, 6 runs (8 atoms, spin-polarised): from 15 s (5×5×5 k-mesh, light settings) to 42 s (6×6×6 k-mesh) on 4 vCPUs (AMD EPYC), summing to 2.5 min.", "r²SCAN+rVV10 single point, 4 runs (16 atoms, spin-polarised): from 15 s to 26 s (both of those: 64 k-points, light settings) on 16 vCPUs (AMD EPYC), summing to 85 s.", "r²SCAN+rVV10 relaxation (8 atoms, 5×5×5 k-mesh, spin-polarised, 5 steps): 17 s on 16 vCPUs (AMD EPYC).", "r²SCAN+rVV10 single point with band energies, 3 runs (16 atoms, spin-polarised): from 10 s (30 k-points, bands at 11 k-points) to 88 s (108 k-points, bands at 102 k-points) on 16 vCPUs (AMD EPYC), summing to 2.1 min.", "r²SCAN+rVV10+SOC single point with band energies, 2 runs (16 atoms, 30 k-points): 3.2 min (bands at 11 k-points) and 24 min (with a search for the band edges over many further k-points) on 16 vCPUs (AMD EPYC).", "Together these used 8.4 vCPU-hours."]}}